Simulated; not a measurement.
{"formula": "Ba2GaSe4", "space_group": "P2_1/c", "property": "relaxed structure and ground state", "method": {"name": "optB88-vdW", "program": "VASP 6.6.1", "in_general": "The crystal is relaxed with density functional theory in VASP, a plane-wave PAW code, using optB88-vdW, a nonlocal van der Waals functional, with spin. DFT starts from a learned potential's guess (PET-MAD or PET-OMat) where that lies near the starting structure, and from the starting structure too where the guess goes far. A few collinear magnetic orders are tried wherever a moment survives, and the relaxation keeps the starting symmetry unless such an order lowers it. All this is at 0 K, for perfectly ordered crystals, without zero-point energy, spin–orbit coupling or a Hubbard U. VASP gives the energies, forces and stresses, and our own optimiser moves the atoms and the cell, with the stress corrected for the finite cutoff."}, "structure": {"cell": {"a": 13.292, "b": 6.47, "c": 20.743, "beta": 104.6}, "sites": [["Ba", "4e", 0.0264, 0.2324, 0.187], ["Ba", "4e", 0.1189, 0.2377, 0.4615], ["Ba", "4e", 0.3527, 0.7429, 0.4501], ["Ba", "4e", 0.3913, 0.2353, 0.2824], ["Ga", "4e", 0.1974, 0.6807, 0.6004], ["Ga", "4e", 0.3879, 0.1738, 0.5981], ["Se", "4e", 0.0809, 0.7275, 0.1663], ["Se", "4e", 0.1082, 0.7363, 0.4815], ["Se", "4e", 0.1863, 0.0468, 0.3245], ["Se", "4e", 0.1876, 0.0752, 0.8238], ["Se", "4e", 0.2278, 0.1964, 0.1257], ["Se", "4e", 0.3764, 0.7029, 0.1149], ["Se", "4e", 0.3846, 0.2455, 0.4839], ["Se", "4e", 0.4541, 0.7362, 0.3197]], "relaxed_in": "optB88-vdW", "starting_structure": "a calculated one from the Materials Project", "before_relaxation": {"space_group": "P2_1/c", "cell": {"a": 13.436, "b": 6.541, "c": 21.035, "beta": 104.29}, "sites": [["Ba", "4e", 0.0275, 0.2315, 0.1876], ["Ba", "4e", 0.1184, 0.2372, 0.462], ["Ba", "4e", 0.3542, 0.7432, 0.4515], ["Ba", "4e", 0.3932, 0.235, 0.2838], ["Ga", "4e", 0.1965, 0.6831, 0.5998], ["Ga", "4e", 0.3849, 0.1769, 0.5982], ["Se", "4e", 0.0793, 0.7272, 0.1644], ["Se", "4e", 0.1108, 0.735, 0.4827], ["Se", "4e", 0.1867, 0.0503, 0.3258], ["Se", "4e", 0.1879, 0.0802, 0.8251], ["Se", "4e", 0.2286, 0.1868, 0.1258], ["Se", "4e", 0.3726, 0.693, 0.1157], ["Se", "4e", 0.3837, 0.2453, 0.4857], ["Se", "4e", 0.4579, 0.7362, 0.3218]]}}, "values": {"volume_Å3_per_atom": 30.83, "density_g_per_cm3": 5.08, "formation_energy_eV_per_atom": -1.517, "band_gap_eV": 0.93, "least_direct_gap_eV": 0.93, "magnetic_order": "none"}, "notes_on_the_results": {"notes": ["Relaxed Ba₂GaSe₄: space group P2_1/c, 56 atoms in the primitive cell, 30.83 Å³ per atom, 5.08 g/cm³", "Neighbours: Ba1 has 9 Se at 3.25 to 3.67 Å. Ba2 has 8 Se at 3.25 to 3.51 Å. Ba3 has 8 Se at 3.30 to 3.61 Å [BaSe₈ triangular dodecahedron]. Ba4 has 8 Se (7 at 3.28 to 3.43 and 1 at 4.20 Å) and 1 Ga at 3.86 Å [1 more Se at 4.57 Å]. Ga1 and Ga2 have 4 Se at 2.38 to 2.51 Å [GaSe₄ tetrahedron, angles 100 to 127°]. Se1 and Se8 have 1 Ga at 2.38 to 2.42 Å and 4 Ba at 3.25 to 3.67 Å. Se2 has 1 Ga at 2.48 Å and 5 Ba at 3.26 to 3.51 Å. Se3 and Se4 have 1 Se at 2.45 Å and 5 Ba at 3.28 to 3.61 Å. Se5 has 2 Ga at 2.48 and 2.51 Å (113° apart) and 3 Ba (1 at 3.25, 1 at 3.37 and 1 at 3.43 Å). Se6 has 2 Ga at 2.44 and 2.47 Å (112° apart) and 2 Ba at 3.29 and 3.37 Å. Se7 has 1 Ga at 2.40 Å and 5 Ba (4 at 3.30 to 3.44 and 1 at 4.20 Å).", "Formation energy: −1.517 eV per atom, from bcc Ba (space group Im-3m), α-Ga (space group Cmce) and trigonal Se (space group P3_121).", "Magnetism: no moments survive from a start with parallel spins.", "Band gap (optB88-vdW): 0.93 eV, direct, at the zone-boundary point k = (0, 0.5, 0). Here k is in the reciprocal axes of the conventional cell."]}, "run_times": {"this_calculation": ["The learned potential PET-MAD, first guess at the structure, which DFT may not use (56 atoms): 14 s on 4 vCPUs (AMD EPYC).", "VASP, optB88-vdW single point, 2 runs (56 atoms): 8.3 min (4 k-points, spin-polarised, light settings) and 16 min (18 k-points) on 32 vCPUs.", "The learned potential PET-OMat, finite-difference Hessian to precondition DFT's relaxation, 2 runs (56 atoms): 14 to 26 s each on 4 vCPUs.", "VASP, optB88-vdW relaxation, 2 runs (56 atoms): 18 min (4 k-points, 4 steps) and 27 min (8 k-points, 3 steps) on 32 vCPUs (AMD EPYC).", "VASP, optB88-vdW single point with band energies (56 atoms, 18 k-points, bands at 107 k-points): 80 min on 32 vCPUs (AMD EPYC).", "Together these used 80 vCPU-hours."]}}